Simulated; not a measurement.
{"formula": "NbSbF10", "space_group": "P-1", "property": "Bader charges", "method": {"name": "r²SCAN+rVV10, with Bader's analysis of the density", "program": "our DFT code", "known_error": "In our tests on over 100 crystals, our DFT code's and VASP's mean charges of an element differed by 0.01 e in the median, and by about 0.3 e at most, in perchlorates, where our DFT code's match a calculation with all the electrons."}, "notes": ["Sites are numbered by element in the order of the structure's list, and are given only where an element's atoms differ by 0.05 e or more.", "A Bader charge is not an oxidation state: in a salt it's usually smaller, and in an alloy it also counts how the atoms share the space.", "Our own script averages the atoms' charges, and gives any maximum of the density on a bond between two like atoms of a non-metal or metalloid to those atoms.", "The values leave out spin–orbit coupling.", "The remaining notes are on the crystal's structure and ground state.", "The gap of a halide in r²SCAN+rVV10 is typically 25 to 35% too narrow, by our tests."], "values": {"mean_charges_e": {"Nb": 3.12, "Sb": 3.41, "F": -0.65}, "charges_of_unlike_sites_e": {"F1": -0.55, "F2": -0.58, "F3": -0.74, "F4": -0.68, "F5": -0.6, "F6": -0.69, "F7": -0.73, "F8": -0.7, "F9": -0.68, "F10": -0.57}, "mean_basin_volumes_Å3": {"Nb": 8.9, "Sb": 8.3, "F": 14.8}}, "structure": {"cell": {"a": 5.526, "b": 7.083, "c": 9.166, "alpha": 87.47, "beta": 74.67, "gamma": 79.65}, "sites": [["Nb", "2i", 0.1697, 0.3588, 0.2123], ["Sb", "2i", 0.4712, 0.2316, 0.6876], ["F", "2i", 0.0309, 0.1828, 0.1393], ["F", "2i", 0.0438, 0.3344, 0.417], ["F", "2i", 0.2099, 0.4644, 0.7411], ["F", "2i", 0.2139, 0.0956, 0.6862], ["F", "2i", 0.2018, 0.5356, 0.0567], ["F", "2i", 0.2581, 0.9749, 0.3565], ["F", "2i", 0.2931, 0.5946, 0.3039], ["F", "2i", 0.435, 0.1971, 0.8955], ["F", "2i", 0.4837, 0.7017, 0.5155], ["F", "2i", 0.499, 0.7568, 0.8206]], "relaxed_in": "r²SCAN+rVV10", "starting_structure": "a calculated one from the Open Quantum Materials Database"}, "ground_state": {"method": "r²SCAN+rVV10", "program": "our DFT code", "energy_above_hull_meV_per_atom": 0, "magnetic_order": "none"}, "notes_on_the_results": {"notes": ["The basins leave out 3% of the cell, where the density is under 0.001 electrons per bohr³."]}, "run_times": {"this_property": ["Our DFT code, r²SCAN+rVV10 single point with Bader charges (24 atoms, 140 k-points): 22 s on 16 vCPUs (AMD EPYC)."]}}